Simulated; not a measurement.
{"formula": "Li2PtIn", "space_group": "F-43m", "property": "optical response and colour of a metal", "method": {"name": "r²SCAN", "program": "dft", "known_error": "In our tests on 21 metals, its reflectance near 633 nm missed the measured one by 4 percentage points in the median, but by 19 to 28 in copper, TiN and AuAl₂, and in an earlier test by 38 in VN."}, "notes": ["The spectrum is that of independent particles, without local fields or spin–orbit coupling. The free electrons' damping isn't calculated, but taken as 0.1 eV. The transitions between bands are smeared by 0.1 eV, and their lifetimes, which would smooth peaks and dips, are left out.", "A reflectance is a flat surface's at normal incidence, and the colour is that of its mirror reflection in daylight. They and ε are means over polarisations. The film is free-standing and has that mean ε, and the sunlight is AM1.5G. The sphere is far smaller than the wavelength, and a value for a range is a mean over photon energy.", "The lowest plasmon is taken as the first energy at which ε₁ rises through zero with an ε₂ under 2, or under 5 if that zero is sharp. The strongest peak of energy loss can lie far higher."], "structure": {"cell": {"a": 6.327}, "sites": [["Li", "4a", 0, 0, 0], ["Li", "4c", 0.25, 0.25, 0.25], ["Pt", "4b", 0.5, 0.5, 0.5], ["In", "4d", 0.75, 0.75, 0.75]], "relaxed_in": "r²SCAN", "starting_structure": "a calculated one from the Materials Project"}, "values": {"unscreened_plasma_energy_of_free_electrons_eV": 7.21, "lowest_plasmon_eV": 7.04, "interband_onset_eV": null, "reflectance_percent": {"450 nm": 49, "550 nm": 76, "633 nm": 81, "650 nm": 83}, "permittivity_at_633_nm": {"ε1": -13, "ε2": 5.8}, "interband_ε2": {"0.5 eV": 13, "0.75 eV": 24, "1 eV": 44, "1.25 eV": 23, "1.5 eV": 9.4, "2 eV": 5.1, "3 eV": 5.3, "5 eV": 6.3}, "plasmonic_quality_−ε1/ε2_at_633_nm": 2.3, "colour_CIELAB": {"L*": 89, "a*": -4, "b*": 20, "C*": 21}, "sunlight_absorbed_by_an_opaque_piece_percent": 22, "daylight_through_a_10_nm_film_percent": 50, "absorption_of_a_small_sphere_in_water_um2_per_um3": {"400 to 700 nm": 37, "700 to 1350 nm": 2.0}, "mean_interband_ε2_from_800_to_2500_nm": 25}, "ground_state": {"method": "r²SCAN", "program": "dft", "energy_above_hull_meV_per_atom": 0, "magnetic_order": "none"}, "notes_on_the_results": {"notes": ["The mean ε₁ first rises through zero at 4.18 eV, but with an ε₂ of 3.7 that is too damped to count as a plasmon. With such a loss a zero counts only if its width is under a fifth of its energy, and this one's width is 2.17 eV. The lowest zero that is sharp, or has little loss, is the plasmon at 7.04 eV.", "Up to 8 eV, the mean ε₂ of the transitions between bands has local peaks of 44 at 1.0 eV, 5.4 at 2.9 eV and 6.4 at 5.2 eV. It is already over 1 at 0.3 eV, the lowest energy that is looked at, so no onset is given. A clear window, in which it stays under 1 just above the plasmon, is looked for only where the plasmon lies under 5 eV.", "Between 0.5 and 5 eV, a small sphere of it in water absorbs with its most prominent peak at 3.76 eV, where its cross-section for each volume is 77 μm² per μm³ and ε is −1.4 + 4.1i. The sphere's plasmon needs ε₁ near −3.5 and a small ε₂."]}, "run_times": {"this_property": ["r²SCAN single point with independent-particle optics (4 atoms, 1,024 k-points, 25 empty bands): 28 s on 4 vCPUs (AMD EPYC)."]}}